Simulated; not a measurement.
{"formula": "Ca2SnIrO6", "space_group": "P2_1/c", "property": "altermagnetism and spin splitting", "method": {"name": "r²SCAN", "program": "dft", "known_error": "Its classing of a given order agreed with a second analysis for all 137 antiferromagnets in our tests, so it is as sure as the calculated order and structure."}, "notes": ["In the calculated order, spins are opposed in all of the Ir–Ir pairs at 5.43 Å and in none at 5.49 Å. The real crystal's pattern can be another.", "The values leave out spin–orbit coupling.", "The remaining notes are on the crystal's structure and ground state.", "With spin–orbit coupling a gap in r²SCAN is usually too narrow, so it needn't be nearer the real one than the gap without.", "The magnetic orders were compared without spin–orbit coupling, which is strong on Ir, and can change which is lowest.", "r²SCAN can choose the wrong magnetic order, or give one to a crystal that really has none."], "caution": "The crystal's structure or ground state is in some doubt; see the notes after the results.", "values": {"is_altermagnet": false, "largest_spin_moment_within_a_sphere_μB": 0.45, "best_other_order_less_best_altermagnet_meV_per_magnetic_atom": -7.4}, "structure": {"cell": {"a": 5.426, "b": 5.683, "c": 9.392, "beta": 124.32}, "sites": [["Ca", "4e", 0.2683, 0.058, 0.7505], ["Sn", "2a", 0, 0, 0], ["Ir", "2d", 0.5, 0, 0.5], ["O", "4e", 0.151, 0.0404, 0.2556], ["O", "4e", 0.2527, 0.6973, 0.0524], ["O", "4e", 0.3595, 0.1982, 0.0538]], "relaxed_in": "r²SCAN", "starting_structure": "a calculated one from the Alexandria database"}, "ground_state": {"method": "r²SCAN", "program": "dft", "energy_above_hull_meV_per_atom": 57, "magnetic_order": "antiferromagnetic"}, "notes_on_the_results": {"notes": ["It isn't an altermagnet, since a translation takes one spin's atoms to the other's, which makes the two spins' bands the same at every k-point. Of the orders that were searched, the best altermagnet lies 7.4 meV per Ir higher. That compares the best order of each sort on the structure and k-points of the search's rougher runs, and so leaves out what each gains by relaxing.", "The remaining notes are on the crystal's structure and ground state.", "The ground state's band edges weren't searched for again with spin–orbit coupling, so its gap with that may be too wide.", "Without a U, the gap in r²SCAN of a compound with moments on an open d shell can be several times too narrow."]}}